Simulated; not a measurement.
{"formula": "Li2TlMnCl8", "space_group": "P-1", "property": "refractive index and optical absorption", "method": {"name": "r²SCAN+U by independent particles, moved to HSE06's gap, without excitons, local fields, phonons or spin–orbit coupling", "program": "dft", "known_error": "We have no test on magnets, and in our tests on 54 other crystals with direct gaps over 1.2 eV, it missed the refractive index measured below the gap by 3% on average."}, "notes": ["The onsets share the error of HSE06's gap. In our tests on 44 magnetic insulators of 3d metals, HSE06 missed the measured gap, mostly an edge of absorption, by 0.7 eV on average, and was usually too wide.", "Coordinates of k are in the reciprocal axes of the conventional cell.", "The remaining notes are on the crystal's structure and ground state.", "In our tests on five chlorides and bromides, the gap in r²SCAN with a U was up to 1.5 eV too narrow.", "r²SCAN+U can choose the wrong magnetic order, or give one to a crystal that really has none."], "caution": "Some of these results are doubtful; see the notes after them.", "structure": {"cell": {"a": 6.069, "b": 6.214, "c": 7.591, "alpha": 87.79, "beta": 88.38, "gamma": 80.91}, "sites": [["Li", "2i", 0.4527, 0.451, 0.7465], ["Tl", "1a", 0, 0, 0], ["Mn", "1b", 0, 0, 0.5], ["Cl", "2i", 0.1975, 0.1558, 0.2771], ["Cl", "2i", 0.229, 0.1574, 0.7432], ["Cl", "2i", 0.2658, 0.6853, 0.4976], ["Cl", "2i", 0.2769, 0.6547, 0.0079]], "relaxed_in": "r²SCAN+U (U = 1.7 eV on Mn)", "starting_structure": "a calculated one from the Alexandria database"}, "values": {"refractive_index_at_long_wavelengths": 1.95, "electronic_permittivity": 3.83, "refractive_index_at_589_nm": 2.19, "refractive_index_at_589_nm_by_polarisation": {"at 49° from a": 1.85, "at 36° from c": 2.13, "at 46° from b": 2.58}, "birefringence_at_long_wavelengths": 0.332, "birefringence_at_589_nm": 0.728, "abbe_number": null, "onset_of_direct_absorption_at_1_per_μm_eV": 2.16, "onset_above_band_gap_eV": 0.21, "onset_of_direct_absorption_at_10_per_μm_eV": 3.78, "direct_absorption_at_589_nm_per_μm": 0, "efficiency_of_an_ideal_solar_cell_0.5_μm_thick_by_direct_absorption_percent": 17.2}, "ground_state": {"method": "r²SCAN+U", "program": "dft", "energy_above_hull_meV_per_atom": 35, "magnetic_order": "ferromagnetic", "kind_of_order_is_decided_in_this_method": false}, "notes_on_the_results": {"notes": ["Every transition is moved up by 1.07 eV, which makes the least direct gap 2.11 eV, as in HSE06. The band gap in HSE06 is 1.94 eV, and without phonons nothing is absorbed between the two.", "The transition across r²SCAN+U's least direct gap, at a point near k = (0.37, 0.38, −0.18), is weak: its Kane energy 2|p|²/m is 0.01 eV, as a mean over polarisations. The first transition at that point whose mean Kane energy is 1 eV or more lies 3.03 eV higher.", "Some polarisation reaches 1 per μm at 2.13 eV, and at 3.62 eV all of them do, a spread of 1.49 eV. The first polarisation lies at 52° from a and the last at 39° from c, 75° apart.", "Up to 9 eV, the mean ε₂, smoothed by 0.1 eV, has peaks of 1.3 at 2.4 eV, 2.8 at 4.3 eV and 2.6 at 5.5 eV.", "The mean index doesn't rise from 656 nm to 486, where it is 2.08 and 2.01, so it has no Abbe number.", "The mean indices, the absorption, its onsets and the efficiency are from n and k averaged over the three principal polarisations, whose permittivities are the eigenvalues of the complex tensor. The electronic permittivity is the mean of those eigenvalues in the static limit, and so needn't be the mean index squared.", "Sunlight (AM1.5G) offers 15.9 mA/cm² above the band gap of 1.94 eV, of which a film 500 nm thick on a mirror, with no reflection at its front, absorbs 11.4 by direct transitions. With only the radiative loss of a perfect absorber with that gap, a film's efficiency would be 17.2%. That is as uncertain as the absorption near the edge.", "The shift exceeds the gap that it corrects, so the strength of the absorption near the edge is uncertain. Where that absorption is strong, the index is uncertain too, even at long wavelengths. In a magnet one shift for all transitions is crude, and those within an ion's own shell, which colour many such crystals, are missing. If p, d or f levels of Tl form a band edge, spin–orbit coupling mixes them, which can brighten a weak or forbidden transition, though not one that parity forbids, and can shrink the spread between polarisations.", "The remaining notes are on the crystal's structure and ground state.", "The magnetic order is undecided, since the lowest states are too close to rank with confidence."]}, "run_times": {"this_property": ["HSE06 single point with band energies (12 atoms, 32 k-points, bands at 6 k-points, spin-polarised): 30 s on 16 vCPUs (AMD EPYC).", "r²SCAN+U single point with independent-particle optics (12 atoms, 144 k-points, 36-point k-mesh for the optics, 105 bands, k·p interpolation between the k-points, spin-polarised): 45 s on 16 vCPUs (Intel Xeon).", "r²SCAN+U single point with independent-particle optics (12 atoms, 144 k-points, 1 k-point for the optics, 23 empty bands, spin-polarised): 67 s on 16 vCPUs (Intel Xeon).", "Together these used 38 vCPU-minutes."]}}